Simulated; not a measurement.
{"formula": "SrHf4(PO4)6", "space_group": "R-3", "property": "refractive index and optical absorption", "method": {"name": "r²SCAN by independent particles, moved to HSE06's gap, without excitons, local fields, phonons or spin–orbit coupling", "program": "dft", "known_error": "In our tests on 54 crystals with direct gaps over 1.2 eV, it missed the refractive index measured below the gap by 3% on average, while Abbe numbers were about a quarter too high, and absorption near the edge was often only half the measured."}, "notes": ["The onsets share the error of HSE06's gap. In our tests on 19 crystals other than halides to which it gave over 6 eV, HSE06 missed the measured gap, mostly an edge of absorption, by 0.65 eV on average, and was usually too narrow.", "Coordinates of k are in the reciprocal axes of the conventional cell.", "The remaining notes are on the crystal's structure and ground state.", "The gap in r²SCAN is typically 20 to 30% too narrow, by our tests."], "structure": {"cell": {"a": 8.682, "c": 23.375}, "sites": [["Sr", "3a", 0, 0, 0], ["Hf", "6c", 0, 0, 0.1493], ["Hf", "6c", 0, 0, 0.355], ["P", "18f", 0.007, 0.2901, 0.748], ["O", "18f", 0.0045, 0.1833, 0.0886], ["O", "18f", 0.0059, 0.8095, 0.1966], ["O", "18f", 0.0584, 0.2193, 0.4024], ["O", "18f", 0.0669, 0.219, 0.6979]], "relaxed_in": "r²SCAN", "starting_structure": "a guess, made by putting other elements into another crystal's structure, and relaxing or resizing it with learned potentials"}, "values": {"refractive_index_at_long_wavelengths": 1.64, "electronic_permittivity": 2.7, "refractive_index_at_589_nm": 1.66, "refractive_index_at_589_nm_by_polarisation": {"across c": 1.65, "along c": 1.67}, "birefringence_at_long_wavelengths": 0.013, "birefringence_at_589_nm": 0.013, "abbe_number": 60, "onset_of_direct_absorption_at_1_per_μm_eV": 7.09, "onset_above_band_gap_eV": 0.03, "onset_of_direct_absorption_at_10_per_μm_eV": 7.33, "direct_absorption_at_589_nm_per_μm": 0, "efficiency_of_an_ideal_solar_cell_0.5_μm_thick_by_direct_absorption_percent": 0.0}, "ground_state": {"method": "r²SCAN", "program": "dft", "energy_above_hull_meV_per_atom": 0, "magnetic_order": "none"}, "notes_on_the_results": {"notes": ["Every transition is moved up by 1.20 eV, which makes the least direct gap 7.08 eV, as in HSE06. The band gap in HSE06 is 7.06 eV, and without phonons nothing is absorbed between the two.", "The transition across r²SCAN's least direct gap, at the zone-boundary point k = (0, 0.5, 1), is weak: its Kane energy 2|p|²/m is 0.08 eV, as a mean over polarisations (0.05 across c and 0.12 along c). The first transition at that point whose mean Kane energy is 1 eV or more lies 0.65 eV higher.", "The polarisations' onsets lie close together: their spread, from where one reaches 1 per μm to where all do, is 0.01 eV.", "Up to 14 eV, the mean ε₂, smoothed by 0.1 eV, has peaks of 4.1 at 8.1 eV, 2.1 at 9.5 eV and 3.3 at 12.5 eV."]}, "run_times": {"this_property": ["HSE06 single point with band energies (35 atoms, 16 k-points, bands at 3 k-points): 47 s on 16 vCPUs (AMD EPYC).", "r²SCAN single point with independent-particle optics (35 atoms, 50 k-points, 284 bands, k·p interpolation between the k-points): 47 s on 16 vCPUs (AMD EPYC).", "r²SCAN single point with independent-particle optics (35 atoms, 50 k-points, 1 k-point for the optics, 98 empty bands): 19 s on 16 vCPUs (AMD EPYC).", "Together these used 30 vCPU-minutes."]}}